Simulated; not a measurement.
{"formula": "Na2CoPt2O6", "space_group": "C2/m", "property": "magnetic ground state among collinear orders", "method": {"name": "r²SCAN+U (U = 2.3 eV on Co)", "program": "dft", "known_error": "On oxides and halides with a U in our tests, it told rightly whether a magnet has a net moment or is an antiferromagnet in 158 of 184, missed measured ordered moments by 0.3 μB on average, and gave an order to 10 of 11 that really have none. Its competing phases and elements may have used any of our builds. Put on one zero, their energies agreed within 0.13 meV per atom in nine of ten, but about one magnetic run in fifty ended in another state."}, "notes": ["The moments are spins alone, and a site's is that within a sphere whose radius is about 0.4 of its atom's shortest bond.", "A label such as O1 counts that element's sites, in the structure's order.", "The values with spin–orbit coupling rest on a further run, with no atom moved and the spins started along c. All the others leave it out.", "In our tests on oxides, the gap in r²SCAN with a U missed measured ones by 0.5 eV on average, and was about as often too wide as too narrow."], "caution": "Some of these results are doubtful; see the notes after them.", "values": {"magnetic_order": "ferromagnetic", "kind_of_order_is_decided_in_this_method": false, "net_moment_μB_per_formula_unit": 3.0, "magnetisation_T": 0.26, "site_moments_μB": {"Co": 2.59, "O1": 0.04, "O2": 0.04}, "with_spin_orbit": {"sizes_of_spin_moments_μB": {"Co": 2.59}, "net_spin_moment_μB_per_formula_unit": 3.0}, "without_it_on_the_same_k_points": {"sizes_of_spin_moments_μB": {"Co": 2.59}, "net_spin_moment_μB_per_formula_unit": 3.0}, "list_of_orders": [{"order": "spins opposed in all of the Co–Co pairs at 5.32 Å, half at 5.38 Å and none at 5.59 Å", "energy_meV_per_magnetic_atom": -0.2}, {"order": "spins opposed in none of the Co–Co pairs at 5.32 Å, none at 5.38 Å and all at 5.59 Å", "energy_meV_per_magnetic_atom": -0.1}, {"order": "spins opposed in none of the Co–Co pairs at 5.32 Å, all at 5.38 Å and all at 5.59 Å", "energy_meV_per_magnetic_atom": -0.1}, {"order": "spins opposed in all of the Co–Co pairs at 5.32 Å, half at 5.38 Å and all at 5.59 Å", "energy_meV_per_magnetic_atom": 0.0}, {"order": "parallel spins", "energy_meV_per_magnetic_atom": 0}]}, "structure": {"cell": {"a": 5.318, "b": 9.354, "c": 5.586, "beta": 108.26}, "sites": [["Na", "4g", 0, 0.1638, 0], ["Co", "2c", 0, 0, 0.5], ["Pt", "4h", 0, 0.3347, 0.5], ["O", "4i", 0.2738, 0, 0.3079], ["O", "8j", 0.2332, 0.1747, 0.6941]], "relaxed_in": "r²SCAN+U (U = 2.3 eV on Co)", "starting_structure": "a calculated one from the Alexandria database"}, "ground_state": {"method": "r²SCAN+U", "program": "dft", "energy_above_hull_meV_per_atom": 0}, "notes_on_the_results": {"notes": ["By their coarse meshes of k-points, the list's energies can be several meV off.", "The lowest orders that were compared lie within 1 meV per magnetic atom of each other, so in this method the crystal would order only below about 10 K, if at all, unless other pairs of spins couple more strongly.", "The magnetic order is undecided, since the lowest states are too close to rank with confidence. One of them has opposed spins and no net moment, and the values are for another.", "No state is clearly lower than this one, of those found from seven collinear starts. The list's distances and energies, per Co, are from rougher runs with fewer k-points, on the structure relaxed from parallel spins. With the full k-points, and relaxed only where that promised a gain, the best other state lies 0.2 meV per Co lower. That is so slight that parallel spins are shown by convention. The list leaves out further states, from 0.0 up.", "The electrons with a U may settle in several states, and this is the lowest that a search found in this cell."]}}